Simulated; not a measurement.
{"formula": "Fe3B7O13Cl", "space_group": "R3c", "property": "effective masses", "method": {"name": "r²SCAN+U without spin–orbit coupling or phonons, as the bare bands' conductivity masses, averaged over each edge's carriers at 300 K", "program": "The DFT code and BoltzTraP2 26.3.1"}, "notes": ["A carrier's mass is the harmonic mean over directions.", "The distance to the next band is the least at one k-point, among the states within 0.1 eV of the edge.", "The moments are held in their order, which a real crystal may have lost at 300 K. Another order, even of nearly the same energy, can halve or double a heavy mass.", "Values are capped at 50 mₑ. A heavier mass is only rough, and the interpolation's noise can make it far too light.", "These masses can depend strongly on the U, and with the same U two codes differed by a quarter in one of our tests. Real carriers in such a crystal may hop as small polarons, which are left out.", "Coordinates of k are in the reciprocal axes of the conventional cell.", "The remaining notes are on the crystal's structure and ground state.", "In our tests on oxides, the gap in r²SCAN with a U missed measured ones by 0.5 eV on average, and was about as often too wide as too narrow.", "r²SCAN+U can choose the wrong magnetic order, or give one to a crystal that really has none."], "caution": "Some of these results are doubtful; see the notes after them.", "values": {"electron_mass_mₑ": 21, "electron_masses_by_direction_mₑ": {"in the ab plane": 14, "along c": "over 50"}, "electron_density_of_states_mass_mₑ": 10, "effective_density_of_conduction_states_at_300_K_per_cm3": 8.1e+20, "conduction_bottom_at": "Γ", "distance_to_the_next_conduction_band_of_its_spin_eV": 0.02, "hole_mass_mₑ": "over 50", "hole_masses_by_direction_mₑ": {"in the ab plane": "over 50", "along c": "over 50"}, "hole_density_of_states_mass_mₑ": 30, "effective_density_of_valence_states_at_300_K_per_cm3": 4.2e+21, "valence_top_at": "zone-boundary point k = (0.5, 0, 0.5)", "distance_to_the_next_valence_band_of_its_spin_eV": 0.02}, "structure": {"cell": {"a": 8.639, "c": 21.053}, "sites": [["Fe", "18b", 0.0381, 0.5184, 0], ["B", "6a", 0, 0, 0.1094], ["B", "18b", 0.0051, 0.501, 0.2558], ["B", "18b", 0.0997, 0.2023, 0.4773], ["O", "6a", 0, 0, 0.493], ["O", "18b", 0.0009, 0.1591, 0.612], ["O", "18b", 0.0231, 0.2246, 0.9185], ["O", "18b", 0.0303, 0.4443, 0.6943], ["O", "18b", 0.0752, 0.3786, 0.1354], ["Cl", "6a", 0, 0, 0.2738]], "relaxed_in": "r²SCAN+U (U = 2.5 eV on Fe)", "starting_structure": "a measured one from the Crystallography Open Database"}, "ground_state": {"method": "r²SCAN+U", "program": "dft", "energy_above_hull_meV_per_atom": 0, "magnetic_order": "antiferromagnetic"}, "notes_on_the_results": {"notes": ["Electrons, whose edge lies at Γ: 14.4 mₑ in the ab plane and 200 along c, with a harmonic mean of 20.9. Their density-of-states mass, with all bands and valleys, is 10.1 mₑ. At the edge's own wavevector, the next band of its spin lies 0.10 eV higher. Among the states within 0.1 eV of the edge, that vertical distance falls to about 0.02 eV.", "Holes, whose edge lies at the zone-boundary point k = (0.5, 0, 0.5): 170 mₑ in the ab plane and 1600 along c, with a harmonic mean of 250. Their density-of-states mass, with all bands and valleys, is 30.4 mₑ. At the edge's own wavevector, the next band of its spin lies 0.06 eV lower. Among the states within 0.1 eV of the edge, that vertical distance falls to about 0.02 eV."], "on_the_method": {"known_error": "We have no test on magnets or on bands as narrow as its electrons' and holes', whose masses depend strongly on the functional and the U, and whose real carriers often hop as small polarons."}}, "run_times": {"this_property": ["r²SCAN+U single point with band energies, 4 runs (48 atoms, 108 k-points, spin-polarised): from 72 s (bands at 23 k-points) to 7.7 min (bands at 320 k-points) on 16 vCPUs (AMD EPYC), summing to 18 min.", "BoltzTraP2, band interpolation and Boltzmann transport (48 atoms, 24 bands, 31 irreducible k-points): 7 s on 4 vCPUs (AMD EPYC).", "Together these used 4.7 vCPU-hours."]}}